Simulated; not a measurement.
{"formula": "Li3YPu2S6", "space_group": "C2/m", "property": "band gap", "method": {"name": "HSE06, without phonons or spin–orbit coupling", "program": "dft", "known_error": "We have no test on such magnets, and in our tests on four magnetic dioxides of actinides HSE06 missed the measured gap by 0.3 eV on average."}, "notes": ["Whether the gap is direct is judged in the zone of the magnetic cell, which is 4 times as large as the crystal's primitive cell and folds its bands.", "Spin–orbit coupling, which is left out, splits a partly filled f shell, and may change this gap markedly.", "The remaining notes are on the crystal's structure and ground state.", "A partly filled 5f shell has several states in r²SCAN, and a calculation can end in one that is up to 0.1 eV per atom above the lowest, with another gap and another ranking of the magnetic orders.", "r²SCAN puts the filled 5f levels of plutonium too high and the empty ones too low, so the real gap may be much wider than r²SCAN's.", "r²SCAN can choose the wrong magnetic order, or give one to a crystal that really has none."], "caution": "The crystal's structure or ground state is in some doubt; see the notes after the results.", "values": {"band_gap_eV": 2.42, "gap_type": "indirect", "least_direct_gap_eV": 2.49, "band_gap_with_spin_orbit_eV": null}, "structure": {"cell": {"a": 6.905, "b": 11.956, "c": 6.574, "beta": 110.46}, "sites": [["Li", "2a", 0, 0, 0], ["Li", "4g", 0, 0.3379, 0], ["Y", "2d", 0, 0.5, 0.5], ["Pu", "4h", 0, 0.1671, 0.5], ["S", "4i", 0.2556, 0, 0.7508], ["S", "8j", 0.2521, 0.1638, 0.2482]], "relaxed_in": "r²SCAN", "starting_structure": "a calculated one from the Alexandria database"}, "ground_state": {"method": "r²SCAN", "program": "dft", "energy_above_hull_meV_per_atom": 9, "band_gap_eV": 0.89, "band_gap_with_spin_orbit_eV": 0.72, "magnetic_order": "antiferromagnetic"}, "notes_on_the_results": {"notes": ["HSE06 with spin–orbit coupling isn't set up here for magnets. The change that the coupling makes in r²SCAN would leave a gap of 2.25 eV, but what it does to this partly filled shell there needn't hold in HSE06.", "The remaining notes are on the crystal's structure and ground state.", "The ground state's moments on plutonium are the spins alone, without the orbital moments that spin–orbit coupling brings. The real moments on plutonium, and their order, may be quite different, or they may vanish.", "In its magnetic order, a distortion shifts atoms by up to 0.01 Å, which is averaged out in the structure that is given.", "The ground state's band edges weren't searched for again with spin–orbit coupling, so its gap with that may be too wide."]}, "run_times": {"this_property": ["HSE06 single point with band energies, with its SCF unconverged, 2 runs (48 atoms, 9 k-points, bands at 6 k-points, spin-polarised): 5.8 to 10 min each on 32 vCPUs (Intel Xeon).", "PBEsol+U single point, with its SCF unconverged (48 atoms, 4 k-points, spin-polarised): 3.7 min on 4 vCPUs (Intel Xeon).", "PBEsol+U single point, 2 runs (48 atoms, 4 k-points, spin-polarised): 38 s to 10 min each on 4 vCPUs (Intel Xeon).", "PBEsol+U search for the lowest filling of the orbitals (48 atoms, 4 k-points, spin-polarised, light settings): 14 min on 4 vCPUs (Intel Xeon).", "HSE06 single point with band energies (48 atoms, 9 k-points, bands at 6 k-points, spin-polarised): 79 min on 32 vCPUs (Intel Xeon).", "Together these used 53 vCPU-hours."]}}